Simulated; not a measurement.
{"formula": "GeS2", "space_group": "Fdd2", "property": "Seebeck coefficient against doping and temperature", "of": {"carriers": "holes"}, "method": {"name": "Boltzmann equation at a constant relaxation time, on HSE06's bands with spin–orbit coupling, as our own script fitted them to its levels and r²SCAN's", "program": "The DFT code and BoltzTraP2 26.3.1", "known_error": "In our only tests with gaps over 1 eV in r²SCAN, on three oxides and TiCoSb, whose gaps reach 2.2 eV, it fell short of all 14 measured coefficients, typically by a third. Our checks add no k-points between the lines that a note describes, so a value can occasionally be off by several times what they show, above all where many bands cross near an edge, as in a supercell."}, "notes": ["Each mass is that of one parabolic band with as many holes and the same conductivity or Seebeck coefficient.", "The values without an axis are for grains of all orientations side by side.", "While one sign of carrier conducts, the coefficient depends on how the relaxation time changes with energy, and not on its length. The second set of values has scattering in proportion to the density of states, which in doped crystals missed measurements by more, nearly always falling short, and sometimes had the wrong sign.", "Doping only moves the Fermi level in the static crystal's bands, which is crude at 10²¹ per cm³. Phonon drag and polarons are left out, and whether the crystal can be so doped or so heated isn't calculated.", "The remaining notes are on the crystal's structure and ground state.", "The gap in r²SCAN+rVV10 is typically 20 to 30% too narrow, by our tests."], "caution": "Some of these results are doubtful; see the notes after them.", "structure": {"cell": {"a": 11.761, "b": 22.524, "c": 6.886}, "sites": [["Ge", "8a", 0, 0, 0], ["Ge", "16b", 0.1242, 0.1124, 0.2664], ["S", "16b", 0.0498, 0.4258, 0.3033], ["S", "16b", 0.0596, 0.3716, 0.8174], ["S", "16b", 0.0908, 0.2712, 0.4115]], "relaxed_in": "r²SCAN+rVV10", "starting_structure": "a calculated one from the Materials Project"}, "values": {"net_doping_per_cm3": [1e+18, 1e+19, 1e+20, 1e+21], "seebeck_coefficient_microvolt_per_K": {"300 K": [769, 570, 373, 183], "600 K": [826, 627, 429, 230], "900 K": [855, 657, 458, 259]}, "seebeck_coefficient_with_scattering_by_density_of_states_microvolt_per_K": {"300 K": [732, 534, 338, 165], "600 K": [828, 630, 432, 239], "900 K": [866, 667, 469, 272]}, "seebeck_coefficient_by_axis_microvolt_per_K": {"a": {"300 K": [781, 583, 385, 191], "600 K": [833, 634, 436, 237], "900 K": [865, 666, 468, 270]}, "b": {"300 K": [791, 592, 395, 204], "600 K": [838, 640, 441, 241], "900 K": [857, 659, 460, 260]}, "c": {"300 K": [735, 537, 340, 150], "600 K": [799, 601, 402, 205], "900 K": [835, 637, 438, 241]}}, "conductivity_over_relaxation_time_1e18_per_ohm_m_s": {"300 K": [0.0035, 0.035, 0.35, 3.2], "600 K": [0.0027, 0.027, 0.27, 2.6], "900 K": [0.0023, 0.023, 0.23, 2.2]}, "conductivity_over_relaxation_time_by_axis_1e18_per_ohm_m_s": {"a": {"300 K": [0.0038, 0.038, 0.37, 3.5], "600 K": [0.0031, 0.031, 0.3, 2.9], "900 K": [0.0027, 0.027, 0.27, 2.7]}, "b": {"300 K": [0.0033, 0.033, 0.32, 3.1], "600 K": [0.0029, 0.029, 0.29, 2.8], "900 K": [0.0026, 0.026, 0.26, 2.5]}, "c": {"300 K": [0.0036, 0.036, 0.35, 2.8], "600 K": [0.0021, 0.021, 0.21, 1.9], "900 K": [0.0016, 0.016, 0.16, 1.5]}}, "fermi_level_below_the_valence_band_top_eV": {"300 K": [-0.17, -0.12, -0.06, 0.01], "600 K": [-0.4, -0.28, -0.16, -0.03], "900 K": [-0.64, -0.46, -0.28, -0.09]}, "conductivity_mass_in_electron_masses": {"300 K": [8.0, 8.0, 8.1, 8.9], "600 K": [10, 10, 11, 11], "900 K": [12, 12, 12, 13]}, "seebeck_mass_in_electron_masses": {"300 K": [8.4, 8.4, 8.4, 8.3], "600 K": [6.6, 6.6, 6.5, 6.2], "900 K": [5.5, 5.5, 5.5, 5.3]}, "highest_power_factor_over_relaxation_time_1e10_W_per_m_K2_s": {"300 K": 11, "600 K": 14, "900 K": 15}, "doping_at_that_power_factor_per_cm3": {"300 K": 1e+21, "600 K": 1e+21, "900 K": 1e+21}, "seebeck_coefficient_at_that_power_factor_microvolt_per_K": {"300 K": 183, "600 K": 230, "900 K": 259}, "gap_of_these_bands_eV": 3.52}, "ground_state": {"method": "r²SCAN+rVV10", "program": "dft", "energy_above_hull_meV_per_atom": 6, "magnetic_order": "none"}, "notes_on_the_results": {"notes": ["The holes are so heavy that they may hop rather than move in bands, which the calculation assumes.", "The bands are r²SCAN's, corrected by a fit to HSE06's own levels at 36 k-points. Near the edges the fit misses a point that is left out of it by about 5 meV, on average.", "The bands have a gap of 3.52 eV, against a gap of 2.75 eV in r²SCAN with spin–orbit coupling.", "Within 0.3 eV of their top, the valence bands have maxima at a point near k = (1, 1, 0.19) (2 valleys), at the zone-boundary point k = (1, 0, 0) (one valley, 0.04 eV lower), at the zone-boundary point k = (0, 1, 0) (one valley, 0.06 eV lower), at the zone-boundary point k = (0.5, 0.5, 0.5) (4 valleys, 0.15 eV lower) and further off at other points. Here k is in the reciprocal axes of the conventional cell. Valleys with a barrier of under 15 meV between them count as one. Where two bands cross, the interpolation can make the crossing look like a valley.", "The sums count the calculated bands' states within 1.2 eV of the band edges, with BoltzTraP2's limit on the Fermi function's argument (fd._FD_XMAX) set to 60. For the second set, our script finds the mean squared velocity at each energy in bins of 0.005 meV, on up to eight randomly shifted k-meshes.", "BoltzTraP2 interpolated the bands from 806 k-points that symmetry leaves distinct, and misses further points near the edges by about 1 meV. The crystal's lattice planes lie up to 11.3 Å apart, so each k-point near a band edge was put on a line of 16 across the zone, at right angles to those planes. As a check, the sums were repeated with lines of half as many, and with a Fourier series that is smoother from one line to the next, each time with other random shifts. That changes the given tables of Seebeck coefficients and conductivities by 3% or less, with a coefficient's size taken as at least 86 μV/K and at most 500.", "The highest power factor is sought among the dopings of 10¹⁷ to 10²¹ per cm³ that give the coefficient the carriers' own sign, and leave the Fermi level within 0.5 eV of the gap. At 300, 600 and 900 K it is still rising at one of those limits.", "The remaining notes are on the crystal's structure and ground state.", "The crystal lies 6 meV per atom above another structure of this formula, a measured one (COD 1528803) in space group I-42d."]}, "run_times": {"this_property": ["r²SCAN single point, 2 runs (18 atoms): 12 s (20 k-points) and 33 s (96 k-points) on 4 vCPUs (AMD EPYC).", "r²SCAN single point with band energies, 2 runs (18 atoms, 20 k-points): 18 s (bands at 55 k-points) and 19 s (bands at 37 k-points) on 16 vCPUs (AMD EPYC).", "r²SCAN single point with band energies (18 atoms, 20 k-points, bands at 20 k-points): 23 s on 4 vCPUs (AMD EPYC).", "r²SCAN+SOC single point with band energies, 14 runs (18 atoms, 20 k-points): from 22 s (bands at 6 k-points) to 4.7 min (bands at 87 k-points) on 16 vCPUs, summing to 33 min.", "Gaussian-process model of a hybrid's correction to the bands, 3 runs: 1 to 3 s each on 4 vCPUs (Intel Xeon), summing to 6 s.", "HSE06+SOC single point with band energies, 4 runs (18 atoms, 15 k-points, light settings): from 2.7 min (bands at 6 k-points) to 4.1 min (bands at 9 k-points) on 32 vCPUs (AMD EPYC), summing to 14 min.", "BoltzTraP2, band interpolation and Boltzmann transport, 3 runs (18 atoms, 36 bands): from 26 s (423 irreducible k-points) to 40 s (806 irreducible k-points) on 4 vCPUs (AMD EPYC), summing to 1.8 min.", "BoltzTraP2, band interpolation and search for valleys (18 atoms, 36 bands, 206 irreducible k-points): 4 s on 4 vCPUs (AMD EPYC).", "Together these used 17 vCPU-hours."]}}